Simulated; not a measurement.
{"material": "P2₁/m MoTe₂(001) on Fm-3m ThP(100)", "family": "joints between two conductors", "design": {"substrate": "ThP", "film": "MoTe2 P2_1/m", "fit": 1}, "method": "One abrupt interface between two stoichiometric slabs in vacuum, at 0 K, with the film strained to the substrate. Indices are on the axes of each space group's standard setting. Each crystal was relaxed beforehand in r²SCAN+rVV10 in VASP. The learned potential PET-MAD ranked its faces and endings, and with D3 chose the arrangement, and but for magnetic metals and some other magnets set the film's thinning and inner displacements and each slab's far face, which DFT holds as they are. r²SCAN+rVV10 in our DFT code (PAW, 480 eV, dipole correction) relaxed up to 6 Å on each side of the interface, and the same atoms of each slab alone, for up to three pairs of endings. The values are those of the pair with the highest work of separation less the cost of its two cuts, which is the potential's less what the bare slabs gain in DFT.", "check_against_measurements": {"summary": "The works were compared with published values for 30 pairs. The 6 pairs of solid elements, whose values rest on estimated surface energies, were 0.27 J/m² off (root mean square), but the 24 of a metal on a carbide, nitride or boride, mostly measured as liquid drops and then raised by 28% (the median by which the solid metals' calculated surface energies exceed their liquids' measured surface tensions), were 1.3 J/m² too high on average, and their differences hardly beat predicting none (1.15 against 1.26 J/m²). The work functions of 41 faces, nearly all of elements, were 0.31 eV off, and 0.11 eV too low on average. Works between other compounds, and the distance, are unchecked. About a fifth of the library was added after this comparison: most of its magnets, ordered alloys and semimetals, every crystal of over 24 atoms, and those with Pr, Nd or a noble gas.", "properties": {"work of separation": {"bar": "missed, with an error in a change of 1.18 J/m², against a bar of 0.45 and 1.44 for predicting no change", "least_change_taken_as_resolved": "1.45 J/m²"}, "contact potential": {"bar": "missed, with an error in a change of 0.41 eV, against a bar of 0.30 and 0.82 for predicting no change", "least_change_taken_as_resolved": "0.45 eV"}}}, "warnings": ["Nothing tests how far the two crystals would react in time, or whether this interface could be grown. Other faces, endings or oxygen contents can give very different values."], "caution": "Some of these results are doubtful; see the notes after them.", "substrate": {"formula": "ThP", "space_group": "Fm-3m", "lattice_lengths_A": [5.854, 5.854, 5.854], "face": "(100)", "cells_in_the_ending": 1, "outer_planes_before_relaxing": "ThP, ThP at 2.9 Å", "on_the_relaxed_bare_face": "each element's outermost atom lies at a depth of 0.0 Å for P and 0.2 Å for Th", "bare_work_function_eV": 2.88}, "film": {"formula": "MoTe2", "space_group": "P2_1/m", "lattice_lengths_A": [6.331, 3.497, 14.167], "face": "(001)", "cells_in_the_ending": 1, "outer_planes_before_relaxing": "Te, Te at 0.6 Å, Mo₂ at 2.1 Å", "on_the_relaxed_bare_face": "each element's outermost atom lies at a depth of 0.0 Å for Te and 2.0 Å for Mo", "note": "The lattice lengths are the unstrained crystal's, and the bare levels the strained film's.", "bare_work_function_eV": 4.66}, "fit": "7 cells of MoTe₂(001) on 9 of ThP(100), with [130] along [011], in 154.2 Å² and 156 atoms; the film is strained by +2.5% and −2.9% in the plane and +0.8% along its normal", "values": {"work_of_separation_J_per_m2": 0.89, "shortest_distance_across_A": 3.13, "contact_potential_eV": 1.77}, "standard_errors": {"contact_potential_eV": 0.01}, "definitions": {"work_of_separation_J_per_m2": "The energy to part the interface into two relaxed slabs, with the film still strained.", "shortest_distance_across_A": "The shortest distance between an atom of the substrate and one of the film.", "contact_potential_eV": "The film's work function less the substrate's, on the bare faces that join.", "standard_errors": "Rough allowances for tied endings, a field in a slab, charge in r²SCAN's bands or a semimetal's gap on the k-mesh. They aren't statistical, and leave out the method's own error."}, "search": ["the learned potential PET-MAD, with D3's dispersion, relaxed 32 placings of 2 pairs of endings, and has a work of separation of 0.89 J/m² for this one", "ThP ends, before relaxing and in one cell of its face, in ThP, ThP at 2.9 Å", "MoTe₂ ends, before relaxing and in one cell of its face, in Te, Te at 0.6 Å, Mo₂ at 2.1 Å"], "other_endings": ["in the same DFT with MoTe₂ ending in another arrangement of the same planes, which ranks 0.01 J/m² behind: contact potential +1.79 eV and work of separation 0.89 J/m², with a bare work function of 4.68 eV for MoTe₂ and Te–Th nearest across (its joined cell's furthest atom, of Te, moved 0.37 Å)", "another pair of endings ties with the first, in this ranking or in the potential's alone, so its values could have come first"], "bonding": "shortest distance across 3.13 Å (Te–Th, the film's atom first); contacts within 1.17 times their covalent radii and 0.7 Å of both atoms' shortest: Te–Th 9.7 per nm² at 3.13–3.99 Å", "structure": {"cell_A": [[-12.419, 0.0, 0.0], [-4.14, -12.419, 0.0], [0.0, 0.0, 35.84]], "symbols": "Th P Th P Th P Th P Th P Th P Th P Th P Th P Th P Th P Th P Th P Th P Th P Th P Th P Th P Th P Th P Th P Th P Th P Th P Th P Th P Th P Th P Th P Th P Th P Th P Th P Th P Th P Th P Te Te Mo Mo Te Te Te Te Mo Mo Te Te Te Te Mo Mo Te Te Te Te Mo Mo Te Te Te Te Mo Mo Te Te Te Te Mo Mo Te Te Te Te Mo Mo Te Te Te Te Mo Mo Te Te Te Te Mo Mo Te Te Te Te Mo Mo Te Te Te Te Mo Mo Te Te Te Te Mo Mo Te Te Te Te Mo Mo Te Te Te Te Mo Mo Te Te", "substrate_atoms": 72, "positions_from_the_learned_potential_A": [[-10.34, -6.21, 6.72], [-12.41, -8.28, 6.52], [-12.42, -8.28, 9.51], [-10.35, -6.21, 9.5], [-10.35, -6.22, 12.4], [-12.42, -8.28, 12.53], [-12.43, -8.28, 15.49], [-10.35, -6.25, 15.3], [-10.34, -2.07, 6.72], [-12.41, -4.14, 6.52], [-12.42, -4.14, 9.51], [-10.35, -2.07, 9.5], [-10.35, -2.08, 12.4], [-12.41, -4.15, 12.51], [-12.44, -4.14, 15.4], [-10.35, -2.08, 15.33], [-6.2, -6.21, 6.72], [-8.27, -8.28, 6.52], [-8.28, -8.28, 9.51], [-6.21, -6.21, 9.5], [-6.22, -6.2, 12.38], [-8.28, -8.28, 12.51], [-8.26, -8.3, 15.44], [-6.16, -6.21, 15.27], [-6.2, -2.07, 6.72], [-8.27, -4.14, 6.52], [-8.28, -4.14, 9.51], [-6.21, -2.07, 9.5], [-6.22, -2.08, 12.38], [-8.29, -4.15, 12.54], [-8.26, -4.13, 15.51], [-6.21, -2.06, 15.3], [-10.34, -10.35, 6.72], [-8.27, -0.0, 6.52], [-12.42, -12.42, 9.51], [-10.35, -10.35, 9.5], [-10.36, -10.34, 12.38], [-8.28, -0.01, 12.47], [-8.28, -0.01, 15.31], [-10.35, -10.32, 15.3], [-14.48, -6.21, 6.72], [-4.13, -8.28, 6.52], [-4.14, -8.28, 9.51], [-14.49, -6.21, 9.5], [-14.48, -6.21, 12.4], [-4.14, -8.28, 12.41], [-4.13, -8.29, 15.22], [-2.08, -6.21, 15.34], [-2.06, -2.07, 6.72], [-4.13, -4.14, 6.52], [-4.14, -4.14, 9.51], [-2.07, -2.07, 9.5], [-2.07, -2.07, 12.36], [-4.14, -4.14, 12.47], [-4.15, -4.13, 15.34], [-2.11, -2.04, 15.23], [-6.2, -10.35, 6.72], [-4.13, -0.0, 6.52], [-8.28, -12.42, 9.51], [-6.21, -10.35, 9.5], [-6.2, -10.35, 12.38], [-8.29, -12.42, 12.4], [-8.29, -12.38, 15.19], [-6.19, -10.35, 15.32], [-14.48, -10.35, 6.72], [-12.41, -0.0, 6.52], [-16.56, -12.42, 9.51], [-14.49, -10.35, 9.5], [-14.48, -10.36, 12.36], [-12.42, -0.01, 12.51], [-0.02, -0.02, 15.46], [-14.52, -10.42, 15.21], [-2.63, -4.79, 29.32], [-2.32, -1.24, 28.75], [-4.45, -4.5, 27.37], [-1.68, -3.47, 27.18], [-3.81, -6.73, 25.83], [-3.5, -3.17, 25.23], [-5.66, -6.43, 22.29], [-2.4, -4.61, 21.73], [-3.8, -6.68, 20.38], [-3.11, -2.4, 20.16], [-4.42, -4.49, 18.73], [-1.15, -2.79, 18.33], [-6.17, -10.12, 29.32], [-5.87, -6.56, 28.75], [-8.0, -9.82, 27.37], [-5.22, -8.79, 27.18], [-7.36, -12.06, 25.83], [-7.05, -8.49, 25.23], [-9.17, -11.75, 22.27], [-5.95, -9.94, 21.68], [-7.37, -11.97, 20.28], [-6.7, -7.71, 20.16], [-8.06, -9.76, 18.72], [-4.76, -8.08, 18.34], [-12.09, -6.57, 29.32], [-11.78, -3.01, 28.75], [-13.92, -6.27, 27.37], [-11.14, -5.24, 27.18], [-13.27, -8.51, 25.83], [-12.97, -4.95, 25.23], [-15.14, -8.17, 22.38], [-11.8, -6.42, 21.87], [-13.23, -8.45, 20.52], [-12.39, -4.23, 20.3], [-13.83, -6.24, 18.96], [-10.63, -4.44, 18.26], [-15.64, -11.89, 29.32], [-2.91, -8.33, 28.75], [-5.05, -11.6, 27.37], [-14.69, -10.57, 27.18], [-12.68, -1.41, 25.83], [-4.1, -10.27, 25.23], [-2.11, -1.05, 22.25], [-15.43, -11.74, 21.85], [-12.61, -1.41, 20.41], [-3.52, -9.57, 20.23], [-4.96, -11.61, 18.8], [-14.07, -9.65, 18.31], [-5.58, -3.02, 29.32], [-9.41, -11.88, 28.75], [-7.41, -2.72, 27.37], [-4.63, -1.7, 27.18], [-6.77, -4.96, 25.83], [-6.46, -1.4, 25.23], [-8.55, -4.6, 22.23], [-5.33, -2.94, 21.75], [-6.69, -4.99, 20.28], [-5.9, -0.77, 20.19], [-7.45, -2.76, 18.79], [-4.16, -0.94, 18.2], [-9.13, -8.34, 29.32], [-8.82, -4.78, 28.75], [-10.96, -8.05, 27.37], [-8.18, -7.02, 27.18], [-10.32, -10.28, 25.83], [-10.01, -6.72, 25.23], [-12.08, -9.98, 22.39], [-8.92, -8.2, 21.74], [-10.3, -10.26, 20.35], [-9.58, -5.97, 20.19], [-10.99, -8.03, 18.83], [-7.85, -6.27, 18.16], [-8.54, -1.25, 29.32], [-12.37, -10.11, 28.75], [-10.37, -0.95, 27.37], [-11.73, -12.34, 27.18], [-9.73, -3.19, 25.83], [-13.56, -12.04, 25.23], [-11.53, -2.82, 22.42], [-8.29, -1.08, 21.73], [-9.79, -3.06, 20.38], [-13.21, -11.22, 20.29], [-10.37, -0.84, 18.84], [-11.35, -11.71, 18.38]], "relaxed_positions_A": [[-10.34, -6.21, 6.72], [-12.41, -8.28, 6.52], [-12.42, -8.28, 9.51], [-10.35, -6.21, 9.5], [-10.35, -6.22, 12.39], [-12.43, -8.28, 12.58], [-12.44, -8.27, 15.6], [-10.35, -6.25, 15.27], [-10.34, -2.07, 6.72], [-12.41, -4.14, 6.52], [-12.42, -4.14, 9.51], [-10.35, -2.07, 9.5], [-10.36, -2.09, 12.38], [-12.42, -4.15, 12.54], [-12.43, -4.14, 15.48], [-10.35, -2.1, 15.28], [-6.2, -6.21, 6.72], [-8.27, -8.28, 6.52], [-8.28, -8.28, 9.51], [-6.21, -6.21, 9.5], [-6.22, -6.21, 12.37], [-8.28, -8.28, 12.55], [-8.27, -8.31, 15.5], [-6.16, -6.21, 15.25], [-6.2, -2.07, 6.72], [-8.27, -4.14, 6.52], [-8.28, -4.14, 9.51], [-6.21, -2.07, 9.5], [-6.22, -2.08, 12.37], [-8.28, -4.14, 12.56], [-8.26, -4.12, 15.54], [-6.21, -2.06, 15.27], [-10.34, -10.35, 6.72], [-8.27, -0.0, 6.52], [-12.42, -12.42, 9.51], [-10.35, -10.35, 9.5], [-10.37, -10.33, 12.37], [-8.28, -0.01, 12.49], [-8.29, -0.01, 15.37], [-10.37, -10.31, 15.27], [-14.48, -6.21, 6.72], [-4.13, -8.28, 6.52], [-4.14, -8.28, 9.51], [-14.49, -6.21, 9.5], [-14.49, -6.21, 12.38], [-4.14, -8.28, 12.43], [-4.13, -8.29, 15.27], [-2.1, -6.21, 15.3], [-2.06, -2.07, 6.72], [-4.13, -4.14, 6.52], [-4.14, -4.14, 9.51], [-2.07, -2.07, 9.5], [-2.07, -2.06, 12.35], [-4.14, -4.14, 12.5], [-4.14, -4.13, 15.39], [-2.1, -2.05, 15.21], [-6.2, -10.35, 6.72], [-4.13, -0.0, 6.52], [-8.28, -12.42, 9.51], [-6.21, -10.35, 9.5], [-6.2, -10.35, 12.37], [-8.29, -12.41, 12.4], [-8.29, -12.4, 15.21], [-6.2, -10.36, 15.3], [-14.48, -10.35, 6.72], [-12.41, -0.0, 6.52], [-16.56, -12.42, 9.51], [-14.49, -10.35, 9.5], [-14.49, -10.36, 12.36], [-12.42, -0.01, 12.55], [-0.01, -0.03, 15.54], [-14.53, -10.42, 15.2], [-2.67, -4.85, 29.49], [-2.37, -1.29, 28.92], [-4.5, -4.55, 27.54], [-1.72, -3.53, 27.34], [-3.86, -6.79, 25.99], [-3.55, -3.23, 25.39], [-5.62, -6.38, 22.25], [-2.34, -4.57, 21.73], [-3.69, -6.7, 20.38], [-3.16, -2.36, 20.2], [-4.41, -4.48, 18.79], [-1.15, -2.82, 18.39], [-6.22, -10.17, 29.49], [-5.92, -6.61, 28.92], [-8.05, -9.88, 27.54], [-5.27, -8.85, 27.34], [-7.41, -12.11, 25.99], [-7.1, -8.55, 25.39], [-9.11, -11.73, 22.3], [-5.91, -9.88, 21.66], [-7.32, -11.95, 20.3], [-6.78, -7.63, 20.18], [-8.04, -9.74, 18.74], [-4.77, -8.11, 18.42], [-12.14, -6.62, 29.49], [-11.83, -3.06, 28.92], [-13.97, -6.33, 27.54], [-11.19, -5.3, 27.34], [-13.32, -8.56, 25.99], [-13.02, -5.0, 25.39], [-15.09, -8.17, 22.4], [-11.79, -6.41, 21.9], [-13.23, -8.44, 20.5], [-12.29, -4.26, 20.32], [-13.74, -6.23, 18.93], [-10.62, -4.45, 18.27], [-15.68, -11.95, 29.49], [-2.96, -8.39, 28.92], [-5.09, -11.65, 27.54], [-14.73, -10.62, 27.34], [-12.73, -1.47, 25.99], [-4.14, -10.32, 25.39], [-2.08, -1.04, 22.27], [-15.41, -11.74, 21.89], [-12.57, -1.43, 20.44], [-3.44, -9.6, 20.24], [-4.91, -11.6, 18.83], [-14.07, -9.63, 18.28], [-5.63, -3.08, 29.49], [-9.46, -11.94, 28.92], [-7.46, -2.78, 27.54], [-4.68, -1.75, 27.34], [-6.82, -5.01, 25.99], [-6.51, -1.45, 25.39], [-8.53, -4.58, 22.29], [-5.35, -2.89, 21.79], [-6.77, -4.89, 20.29], [-5.85, -0.74, 20.2], [-7.41, -2.69, 18.74], [-4.11, -0.89, 18.21], [-9.18, -8.4, 29.49], [-8.87, -4.84, 28.92], [-11.01, -8.1, 27.54], [-8.23, -7.07, 27.34], [-10.37, -10.34, 25.99], [-10.06, -6.78, 25.39], [-12.07, -9.95, 22.39], [-8.93, -8.19, 21.78], [-10.27, -10.27, 20.37], [-9.55, -5.97, 20.2], [-10.96, -8.02, 18.83], [-7.84, -6.23, 18.16], [-8.59, -1.3, 29.49], [-12.42, -10.16, 28.92], [-10.42, -1.01, 27.54], [-11.78, -12.4, 27.34], [-9.78, -3.24, 25.99], [-13.61, -12.1, 25.39], [-11.42, -2.81, 22.41], [-8.24, -1.04, 21.73], [-9.67, -3.08, 20.36], [-13.23, -11.19, 20.29], [-10.35, -0.82, 18.86], [-11.34, -11.69, 18.41]], "largest_force_eV_per_A": 0.058}, "notes_on_the_results": {"warnings": ["MoTe₂ has few states at its Fermi level, which its faces, strain or doping can therefore move, and it's calculated without spin–orbit coupling."]}, "run_times": ["structure search with the learned potential PET-MAD and D3 (156 atoms): 150 s on 16 vCPUs (Intel Xeon).", "r²SCAN+rVV10 relaxation of a slab in our DFT code, 5 runs (72 to 156 atoms): 95 to 1,596 s each on 16 vCPUs (AMD EPYC, Intel Xeon).", "r²SCAN+rVV10 single point of a slab in our DFT code, 2 runs (156 atoms): 379 to 454 s each on 60 vCPUs (AMD EPYC).", "r²SCAN+rVV10 single point of a slab in our DFT code, 3 runs (72 to 84 atoms): 171 to 346 s each on 16 vCPUs (Intel Xeon)."]}